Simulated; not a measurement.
{"formula": "NH4Be2(BO3)F2", "space_group": "R3", "property": "lattice thermal conductivity", "of": {"temperature_K": 300}, "method": {"name": "the phonons' Boltzmann equation with three-phonon, four-phonon and isotope scattering, and wave-like tunnelling between branches, on forces from r²SCAN+rVV10", "program": "The DFT code, phono3py 4.13 and FourPhonon 1.3, with our own scripts for the force constants", "known_error": "In our tests near 300 K, some in PBEsol, crystals that were too anharmonic for this method or had imaginary modes came out at 0.3 to 4 times the measured value."}, "notes": ["The crystal is taken as perfectly ordered, and any mixing of its elements on one kind of site, as in a solid solution, would usually lower the conductivity, and greatly if their masses differ widely.", "An element's sites are numbered in the order in which the structure lists them.", "Wavevectors q are in the reciprocal axes of the conventional cell.", "The remaining notes are on the crystal's structure and ground state.", "The gap in r²SCAN+rVV10 is typically 20 to 30% too narrow, by our tests."], "caution": "Some of these results are doubtful; see the notes after them.", "structure": {"cell": {"a": 4.439, "c": 18.847}, "sites": [["N", "3a", 0, 0, 0], ["H", "3a", 0, 0, 0.0538], ["H", "9b", 0.08, 0.5424, 0.6493], ["Be", "3a", 0, 0, 0.1939], ["Be", "3a", 0, 0, 0.8011], ["B", "3a", 0, 0, 0.4986], ["O", "9b", 0.025, 0.6679, 0.1653], ["F", "3a", 0, 0, 0.2762], ["F", "3a", 0, 0, 0.7213]], "relaxed_in": "r²SCAN+rVV10", "starting_structure": "a calculated one from the Open Quantum Materials Database"}, "values": {"conductivity_W_per_m_K": null}, "ground_state": {"method": "r²SCAN+rVV10", "program": "dft", "energy_above_hull_meV_per_atom": 0, "magnetic_order": "none"}, "notes_on_the_results": {"notes": ["The conductivity isn't settled, since the calculation gives its phonons a mean width of 53.5% of their frequencies, counting none as over 100%, which is too wide for the method, whose limit is 8%. That width may be the method's error, since the crystal has stiff bonds, with phonons up to 3560 cm⁻¹, and where such bonds swing, as in a molecular ion, this method can overstate four-phonon scattering. Without four-phonon scattering, whose calculated rates are unsure once they are so high, the mean width would be 4.1%. The fitted force constants give no imaginary phonon.", "Much of the heat would pass by tunnelling between modes, which this method overestimates in a crystal of weakly bound layers, chains or molecules. The solution itself came to 2.71 W/(m K), as a mean over directions. That and the figures below may be far off, and count as no values. In our tests, crystals that were too anharmonic mostly came out at 0.4 to 0.9 times their measured conductivities, but CuI at 4 times. The force constants were fitted to the forces in 108 randomly displaced supercells, with Born charges found by perturbation theory with r²SCAN.", "By direction, the solution came to 2.73 W/(m K) in the plane of a and b, and 2.67 along c. The lowest isn't settled, since much of it is tunnelling between modes, which this method overestimates across weakly bound layers or chains.", "The heat capacity is 2.48 MJ/(m³ K). In displacements as large as classical thermal motion's, the cubic forces are 15% of the harmonic ones. The strongest bonds set that figure, which says little of a loosely held atom. Over all the modes, most of which carry little heat, the phonons' widths are on average 53.5% of their frequencies, and would be 4.1% without four-phonon scattering. Four-phonon collisions make 47% of the scattering of those that carry the heat.", "Half of the heat is carried by phonons below 178 cm⁻¹, and nine tenths below 612, in a spectrum that reaches 3560 and whose widest gap runs from 1732 to 3268. Half is carried by free paths of over 2.9 nm, in modes that hold 1.9% of the heat capacity. Half is carried by phonons that are faster than 4.0 km/s, and half by those that live longer than 0.63 ps. These medians follow whichever modes still carry the heat, so more scattering can raise them.", "By frequency, in steps of 100 cm⁻¹ from zero, the shares of the heat are 38, 13, 1, 1, 8, 28, 6 and 2%, with 4% above 800. By branch, counted from the lowest at each wavevector, the first 6 carry 11, 15, 15, 5, 4 and 1%, and the other 33 together 49%.", "These are the 8 modes with the largest shares of the heat on this mesh of 729 wavevectors, each with its number of equivalent wavevectors, its frequency, speed and lifetime, and their joint share: branch 3 at q = (0, 0, 1/3), ×2, 24 cm⁻¹, 4.0 km/s, 23 ps, 5.0%; branch 2 at q = (0, 0, 1/3), ×2, 20 cm⁻¹, 3.7 km/s, 17 ps, 3.1%; branch 2 at q = (1/9, 0, 0), ×6, 55 cm⁻¹, 4.3 km/s, 2.1 ps, 2.7%; branch 1 at q = (1/9, 0, 0), ×6, 30 cm⁻¹, 3.2 km/s, 3.6 ps, 2.7%; branch 3 at q = (0, 1/9, 1/3), ×6, 84 cm⁻¹, 5.3 km/s, 1.5 ps, 2.4%; branch 2 at q = (0, 1/9, 1/3), ×6, 61 cm⁻¹, 3.9 km/s, 2.7 ps, 2.3%; branch 3 at q = (1/9, 0, 0), ×6, 83 cm⁻¹, 4.6 km/s, 1.3 ps, 1.9%; branch 1 at q = (0, 0, 1/3), ×2, 19 cm⁻¹, 2.7 km/s, 15 ps, 1.4%. The modes nearest Γ also stand for the longer waves that the mesh misses, so their shares, and those of the lowest frequencies, depend on the mesh. The four-phonon rates are sampled at random, so the lifetime and share of a mode that is scattered mostly that way can be far off.", "It would be 79% higher without four-phonon scattering, the same with one isotope of each element, and the same by relaxation times, which treat every collision as resisting the flow. Tunnelling between modes gives 66% of it, or 1.8 W/(m K), which is left out of the shares of the heat above. Our own correction for the longest sound waves, which phono3py's mesh samples poorly, gives 3% of the conductivity. In grains of 100 nm, whose walls scatter every phonon, it is 2.64 W/(m K), or 97% as much. Of the heat in those grains, tunnelling aside, half is carried below 437 cm⁻¹ and nine tenths below 637, and the lowest three branches carry 37%. Tunnelling isn't calculated again for the mean values without four-phonon scattering, with one isotope of each element and in grains, but is held at 1.8 W/(m K).", "By the fitted force constants, the lowest optical mode at Γ is 95 cm⁻¹, with 44% of its kinetic energy on O, 33% on F (17% on F2 and 16% on F1) and 12% on N; and the lowest mode of the waves that double the cell, at q = (0, 0, 3/2), is 53 cm⁻¹, moving the atoms mostly perpendicular to c, with 61% of its kinetic energy on O, 14% on Be, 11% on B and 11% on F.", "At 300 K its phonons are strongly damped. Heat then also shifts their frequencies, which is left out, and can change the value by a third or more. The widths and the four-phonon share may be too high, and the conductivity too low, since the crystal has stiff bonds, with phonons up to 3560 cm⁻¹, and where such bonds swing, as in a molecular ion, this method can overstate four-phonon scattering. Hydrogen's zero-point motion is large, and its effect on the force constants is left out. In our test, r²SCAN gave LiH 1.5 times its measured conductivity, and NaH 3 times a pressed pellet's.", "A separate calculation of its harmonic spectrum, by frozen waves, found no imaginary mode at its own wavevectors."]}, "run_times": {"this_property": ["Drawing of randomly displaced supercells: 3 s on 4 vCPUs (AMD EPYC).", "r²SCAN+rVV10 single point, 64 runs: from 5 s (65 atoms, 6 k-points) to 12 s (65 atoms, 2×2×2 k-mesh) on 16 vCPUs, summing to 8.2 min.", "r²SCAN+rVV10 single point, 48 runs: from 7 s (39 atoms, 12 k-points) to 13 s (52 atoms, 2×2×2 k-mesh) on 4 vCPUs (AMD EPYC), summing to 8.3 min.", "r²SCAN DFPT permittivity and Born charges with their ground state (13 atoms, 81 k-points, further k-points of its own for the field's response): 9 s on 16 vCPUs (AMD EPYC).", "phono3py and FourPhonon, phonon Boltzmann transport with three-phonon scattering and randomly sampled four-phonon processes, after a fit of force constants to given forces (13 atoms, 729 three-phonon q-points): 4.9 min on 16 vCPUs (Intel Xeon).", "Together these used 4.1 vCPU-hours."]}}